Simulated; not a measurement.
{"formula": "MnS2", "space_group": "Pa-3", "property": "the elastic constants, and the bulk, shear and Young's moduli", "method": {"name": "small strains, starting from the crystal as relaxed in RPBE", "program": "our DFT code", "run_in": "RPBE", "as_run": ["Our DFT code strained the relaxed crystal, in RPBE."], "in_general": "The cell is strained slightly along each independent direction, its atoms are relaxed, and the elastic constants are read from the stresses, in the ground state's own method and magnetic order. The moduli are Hill's means for a dense polycrystal at 0 K. They say how a perfect crystal gives at first, and nothing of when it yields or breaks. Our DFT code, VASP or ABINIT gives the forces and stresses, and our own scripts fit the constants to them. Outside our DFT code they also relax the atoms, and they correct VASP's stress for its cutoff."}, "notes": ["Our DFT code strained the relaxed crystal, in RPBE."], "structure": {"cell": {"a": 6.119}, "sites": [["Mn", "4a", 0, 0, 0], ["S", "8c", 0.4002, 0.4002, 0.4002]], "relaxed_in": "RPBE", "starting_structure": "a measured one from the Crystallography Open Database"}, "values": {"bulk_modulus_in_GPa": 49, "shear_modulus_in_GPa": 32, "Young's_modulus_in_GPa": 78}, "notes_on_the_results": {"notes": ["Elastic constants in GPa (atoms relaxed under strains of about 1%, averaged over magnetic domains): C₁₁ = 90.1, C₁₂ = 28.5, C₄₄ = 32.6.", "A polycrystal, by Hill's mean: bulk modulus 49.1 GPa, shear modulus 31.8 GPa, Young's modulus 78.5 GPa, Poisson's ratio 0.23."]}, "run_times": {"this_calculation": ["Our DFT code, RPBE relaxation in a fixed cell for the elastic constants, 7 runs (24 atoms, 144 k-points, spin-polarised): from 54 s (2 steps) to 8.8 min (5 steps) on 16 vCPUs, summing to 38 min."]}}